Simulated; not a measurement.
{"step": "CNC(CH3)NC* → CNC(CH2)NC* + H*", "face": "CoSi(100)", "about": "Part of a network of reactions for the thermal atomic layer deposition of CoSi on itself. The slab was cut from the crystal at rev-vdW-DF2's lattice (a = 4.419 Å), and is 7.5 Å thick, with its lowest 50% of atoms held and Co and Si outermost. In rev-vdW-DF2 it had the lowest surface energy, by only 1 to 3%, of 29 endings of 6 low-index faces that aren't polar, each in its smallest cell, at chemical potentials midway between those of the film's equilibria with its two neighbouring solids. In rev-vdW-DF2's tests of this slab with Cl, CO and an adatom, a finer k-mesh than the energies' moved an energy of adsorption by up to 0.008 eV (0.5%), a wider cell (where the site was the same) by 0.005 eV (0.3%), and more held layers by 0.01 eV (0.7%), where the percentages are of those energies' mean size. The clean slab has no moment in rev-vdW-DF2, but r²SCAN+rVV10 has a magnetic state that is 20 meV an atom lower, which isn't used.", "method": "Plane-wave PAW DFT in our DFT code. rev-vdW-DF2 made the structures and vibrations, from starts that learned potentials proposed, and r²SCAN+rVV10, optB88-vdW and RPBE are single points on those structures. optB88-vdW is close kin to rev-vdW-DF2, so their agreement shows little, and RPBE has no dispersion, so it binds large fragments too weakly. A star marks what is adsorbed. Each fragment is alone in its cell on a clean face, where a film that grows is crowded and rough. Energies are electronic, with no zero-point energy unless they say so. The slab is Co48Si48, with its lowest 48 atoms held, in a cell of 1.17 nm² by 25 Å, with a dipole correction. Its k-mesh is 2×2 shifted for structures and 3×3 for energies, which are extrapolated from a Gaussian smearing of 0.2 eV. Each energy had a search for lower electronic states. rev-vdW-DF2's also tested for a magnet, and the other methods have spin only where it found one. Wavenumbers are with the slab held still, so by the reduced mass the stretch of a bond to one of its atoms is too low, by up to about half where that atom is much the lighter. Reactants and products are each at their lowest found, and apart, from runs that aren't among those timed here. Atoms count as bonded within 1.22 times the sum of their covalent radii plus 0.1 Å, and hollows of different stacking aren't told apart.", "search": "The learned potential PET-MAD began 18 scans and 40 guesses with the bonds half made, and refined the lowest, which it also tried at 24 other places. Another learned potential climbed from 32 copies of the lowest tops. DFT tried 4 of the lowest paths, and a lower one may exist. Moves between sites and conformers are taken to be faster than the step. One calculator jumped between all these structures, which is the likely cause of any warning on its trajectory's energy.", "known_errors": ["Against 15 barriers of small molecules on Ru, Rh, Ir and NiAl, derived from measurements (three are those of functionals that match molecular beams, one of them RPBE), the mean absolute error was 0.41 eV (46% of the mean size) in rev-vdW-DF2, 0.50 (55%) in r²SCAN+rVV10, 0.35 (39%) in optB88-vdW and 0.16 (18%) in RPBE. On average rev-vdW-DF2 put the 7 from the gas 0.56 eV (77%) too low, the 5 splittings on the surface 0.29 eV (31%) too low and the 3 recombinations 0.28 eV (22%) too high. In rev-vdW-DF2, 29 differences between them of over 0.2 eV (0.87 on average) were 58% off, and 86% had the right sign. So rev-vdW-DF2 missed our pass mark (0.2 eV and 25%, with differences under 50% off and 85% right in sign). RPBE met it. Trends between faces are barely tested. No measured case had a halogen, a precursor or a large ligand, or was on Mo or a silicide.", "A random 162 steps were searched again on PET-MAD alone, about three times as hard and from another seed. In rev-vdW-DF2 its top was over 0.1 eV lower (about 14% of a typical barrier) in 24, and that much higher in 11. Only 10 of the lower ones were converged saddles that lead to the products, and those were at most 0.5 eV lower.", "As a test of the program alone, VASP made r²SCAN+rVV10 single points on the same structures for 1099 steps of smaller fragments without spin. Its barriers differed from our DFT code's by a mean 0.004 eV (0.6% of their mean size), and by at most 0.03."], "outcome": "The top is a saddle that was converged on DFT's forces, with a negative curvature along its mode. DFT relaxations from its two sides gave the structures before and after it. Those could stop at 0.05 eV/Å, so either may be a shelf and no true minimum.", "top_above_the_reactants_eV": {"rev-vdW-DF2": 0.98, "r²SCAN+rVV10": 1.03, "optB88-vdW": 1.08, "RPBE": 1.49, "range": "0.51 eV, 45% of their mean size (0.10 eV without RPBE)"}, "reaction_energy_eV": {"rev-vdW-DF2": 0.23, "r²SCAN+rVV10": 0.24, "optB88-vdW": 0.21, "RPBE": 0.27, "range": "0.06 eV, 25% of their mean size (0.03 eV without RPBE)", "signs": "agree"}, "rates": {"about": "By transition-state theory, at kT/h over the highest in free energy of the top and the two sides, with no tunnelling, diffusion or count of equivalent paths. Where two fragments meet, a constant is per site, and is to be multiplied by both coverages. The adsorbate's atoms vibrate harmonically on a rigid slab, with imaginary modes and those under 50 cm⁻¹ raised to that, which understates the entropy of what is loosely bound.", "°C": [200, 300, 400], "forward": {"rev-vdW-DF2_zero_point_change_to_the_top_eV": -0.15, "rev-vdW-DF2_prefactor_over_the_top_at_300_°C_per_s": "5.4e+11", "log10_rate_constant_per_s": {"rev-vdW-DF2": [2.8, 4.4, 5.5], "r²SCAN+rVV10": [2.3, 4.0, 5.2], "optB88-vdW": [1.7, 3.5, 4.8], "RPBE": [-2.6, -0.1, 1.7], "range": [5.4, 4.5, 3.8], "range_without_RPBE": [1.1, 0.9, 0.7]}}, "backward": {"rev-vdW-DF2_zero_point_change_to_the_top_eV": -0.04, "rev-vdW-DF2_prefactor_over_the_top_at_300_°C_per_s": "2.0e+12", "log10_rate_constant_per_s": {"rev-vdW-DF2": [4.7, 6.0, 7.0], "r²SCAN+rVV10": [4.3, 5.8, 6.8], "optB88-vdW": [3.5, 5.0, 6.1], "RPBE": [-0.3, 1.9, 3.5], "range": [5.0, 4.1, 3.5], "range_without_RPBE": [1.2, 1.0, 0.9]}}}, "in_rev-vdW-DF2": {"apart": {"CNC(CH3)NC*": "C to 1 Co (×2)", "CNC(CH2)NC*": "C to 1 Co (×2)", "H*": "H to 1 Co and 1 Si"}, "along_the_path": {"before": {"eV_against_the_top_on_the_structures_mesh": -0.41, "parting_C4–H6_Å": 1.1, "bonded": "C to 1 Co; C to 1 Co and 1 Si"}, "top": {"eV_against_the_top_on_the_structures_mesh": 0.0, "parting_C4–H6_Å": 1.56, "bonded": "C to 1 Co (×3); H to 1 Co"}, "after": {"eV_against_the_top_on_the_structures_mesh": -0.19, "parting_C4–H6_Å": 2.21, "bonded": "C to 1 Co (×3); H to 1 Co and 1 Si"}}, "at_the_top": {"bonds_to_the_slab_Å": {"C1–Co(s)": [1.78], "C4–Co(s)": [2.22], "H6–Co(s)": [1.49], "C9–Co(s)": [1.78]}, "own_bonds_Å": {"C1–N2": 1.23, "N2–C3": 1.39, "C3–C4": 1.44, "C4–H5": 1.1, "C4–H7": 1.09, "C3–N8": 1.36, "N8–C9": 1.23}, "bader_charge_e": -0.73, "bader_charges_e": {"C1": 0.54, "N2": -1.33, "C3": 0.92, "C4": -0.07, "H5": 0.06, "H6": -0.05, "H7": 0.07, "N8": -1.38, "C9": 0.51}, "work_function_eV": {"clean": 4.79, "with_it": 4.6}, "d_band_centre_of_the_bonded_atoms_when_clean_eV": -1.05, "largest_move_of_a_slab_atom_Å": 0.29, "wavenumbers_cm-1": "686i 99 117 167 248 254 321 342 371 384 397 420 459 504 565 810 824 1041 1103 1234 1286 1415 1705 1782 2005 2996 3082", "structure_Å": "C1 0.00 0.00 1.56; N2 -0.31 0.93 2.30; C3 -1.11 2.05 2.27; C4 -2.54 1.96 2.40; H5 -2.87 1.07 2.94; H6 -3.61 1.57 1.33; H7 -3.01 2.88 2.76; N8 -0.48 3.25 2.29; C9 -0.04 4.18 1.62; Co(s) 0.32 -0.99 0.11; Co(s) -2.73 1.96 0.19; Co(s) 0.27 5.08 0.11"}}, "run_times": ["a search for a fragment's poses with the learned potential PET-MAD (105 atoms): 1,035 s on 16 vCPUs (AMD EPYC).", "a search for a step's saddles with the learned potential PET-MAD (105 atoms): 1,377 s on 16 vCPUs (AMD EPYC).", "rev-vdW-DF2 search for a saddle and its ends in our DFT code, with the learned potential PET-MAD choosing the steps, 2 runs (105 atoms): 1,092 to 2,353 s each on 16 vCPUs (Intel Xeon).", "rev-vdW-DF2 relaxation of a slab in our DFT code (96 atoms): 26 s on 16 vCPUs (AMD EPYC).", "rev-vdW-DF2 single point on a slab in our DFT code, with a search for lower electronic states, 3 runs (96 to 105 atoms): 18 to 548 s each on 16 vCPUs (AMD EPYC, Intel Xeon).", "r²SCAN+rVV10 single point on a slab in our DFT code, with a search for lower electronic states, 2 runs (96 to 105 atoms): 158 to 173 s each on 16 vCPUs (AMD EPYC).", "optB88-vdW single point on a slab in our DFT code, with a search for lower electronic states, 2 runs (96 to 105 atoms): 42 to 60 s each on 16 vCPUs (AMD EPYC).", "RPBE single point on a slab in our DFT code, with a search for lower electronic states, 2 runs (96 to 105 atoms): 36 to 61 s each on 16 vCPUs (AMD EPYC, Intel Xeon).", "searches for saddles and their ends with a learned potential, and not DFT (105 atoms): 16 s on one shared H100.", "rev-vdW-DF2 force constants of an adsorbate by finite differences in our DFT code, 2 runs (105 atoms): 410 to 804 s each on 16 vCPUs (AMD EPYC)."]}